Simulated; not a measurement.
{"formula": "Sc2Ir2GaAl3", "space_group": "Cm", "property": "Mössbauer parameters", "of": {"nucleus": "193Ir"}, "method": {"name": "r²SCAN", "program": "dft", "known_error": "These runs use's own PAW data, which differ from the ground state's."}, "notes": ["Spin–orbit coupling is left out, which can move the gradients at and beside Ir. In our tests it moved some heavy elements' by next to nothing, and Bi's in Bi₂Se₃ by over half.", "Where the asymmetry is near 1, the signs and Vzz's axis say little."], "values": {"sites": {"Ir1": {"isomer_shift_mm_per_s": 1.28, "quadrupole_splitting_mm_per_s": -1.24, "Vzz_1e21_V_per_m2": -7.66, "asymmetry": 0.53, "Vzz_axis": "along b"}, "Ir2": {"isomer_shift_mm_per_s": 1.19, "quadrupole_splitting_mm_per_s": -1.16, "Vzz_1e21_V_per_m2": -6.74, "asymmetry": 0.87, "Vzz_axis": "along b"}}, "mean_isomer_shift_mm_per_s": 1.24}, "structure": {"cell": {"a": 9.559, "b": 4.113, "c": 6.959, "beta": 90.29}, "sites": [["Sc", "2a", 0, 0, 0], ["Sc", "2a", 0.1446, 0, 0.5064], ["Ir", "2a", 0.2812, 0, 0], ["Ir", "2a", 0.8577, 0, 0.5024], ["Ga", "2a", 0.4365, 0, 0.7031], ["Al", "2a", 0.4226, 0, 0.3067], ["Al", "2a", 0.7171, 0, 0.1998], ["Al", "2a", 0.7164, 0, 0.8055]], "relaxed_in": "r²SCAN", "starting_structure": "a calculated one from the Open Quantum Materials Database"}, "ground_state": {"method": "r²SCAN", "program": "dft", "energy_above_hull_meV_per_atom": 84, "magnetic_order": "none"}, "notes_on_the_results": {"notes": ["The parameters are for atoms at rest. Velocities are for the γ ray of 73 keV. The splitting has the sign of eQVzz, for the ground level's tabulated quadrupole moment Q of +751 mb (Stone, IAEA, INDC(NDS)-0833, 2021). A site's number counts its element's sites in the structure's order.", "By Löwdin's projections in the DFT code, Ir1's d orbitals hold 8.22 electrons, and dxy + dx²−y² − (dxz + dyz)/2 − dz² is −0.01, with z along the axis of Vzz; Ir2's d orbitals hold 8.21 electrons, and dxy + dx²−y² − (dxz + dyz)/2 − dz² is +0.01, with z along the axis of Vzz. These counts move charge from anions to cations, so they compare only between sites with like neighbours, and to about 0.03 electron. A positive imbalance makes Vzz more positive, but uneven p orbitals, which aren't counted, often outweigh it.", "The isomer shift is against Ir metal, from the density at the nucleus by a straight line that is fitted to the measured shifts of 7 sites. So few sites make the known error itself unsure, and five of them are complex ions, which we calculated in salts of our own choice."]}, "run_times": {"this_property": ["r²SCAN single point with electric field gradients (8 atoms, 2,916 k-points): 5.2 min on 4 vCPUs (Intel Xeon).", "r²SCAN single point with electric field gradients on a coarser k-mesh as a check (8 atoms, 1,470 k-points): 85 s on 4 vCPUs (Intel Xeon).", "r²SCAN single point (8 atoms, 720 k-points): 12 s on 16 vCPUs (AMD EPYC).", "Together these used 30 vCPU-minutes."]}}